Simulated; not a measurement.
{"material": "amorphous SiO₂/largely crystalline HfO₂ with an oxide layer of 75% Ca and 25% P", "family": "dipole layers between amorphous silica and largely crystalline hafnia", "design": {"dopant": "P", "codopant": "Ca", "share": 75}, "added_cations_1e14_per_cm2": {"Ca": 5.44, "P": 1.81}, "method": "Learned potentials made this structure. NEP89 quenched the two films, and PET-MAD relaxed them, and then, with every mass set to 25 u, melted the middle of the stack at 5000 K, held it at 3200 K for 4.5 ps, cooled it to 1400 K in 9 ps and then to 100 K, and relaxed it. r²SCAN at 500 eV (PAW, Γ point, dipole correction) then relaxed it for up to 12 steps, towards 0.12 eV/Å. Atoms tagged 0 stayed where the potentials put them, and those tagged 2 moved as one body. The undoped stacks' and crystalline oxides' values were calculated beforehand in the DFT code, with the same PAW files. A threshold shift is the vacuum step of a blank, which is the same stack with a layer of HfO₂, less this stack's. In trials with P alone, no chain of bonds joined the silica to the hafnia in 3 of 16 cells. The shift of such a cell is that of two separate faces with the oxide between them, and not of a bonded gate stack.", "check_against_measurements": "This method missed its check: for six elements, differences between mean shifts were 0.32 V off, where 0.25 was allowed and predicting no change gives 0.44. That supports a large change's direction, and not its size. The other quantities are unchecked. No measured shift was compared for Ca. No measured shift was compared for P.", "limits": "There is no silicon channel, gate metal or fixed charge, and the layer was put at the interface by hand. The potentials have no explicit long-range electrostatics. PET-MAD's energies favour large dipoles more than r²SCAN's do, so it probably exaggerates differences between layers. The slab's free faces can set its gap. The melt's height is fixed by an assumed volume for each oxide, which the added thickness mostly repeats.", "note": "This is one small glass. Its step scatters from glass to glass by 0.6 to 1.2 V, depending on the layer, so only the mean of many is a prediction. A state's shares are as the DFT code divides it among the atoms, and another division would give other shares.", "zero_of_the_shifts": "The blank only adds HfO₂ to HfO₂, which should shift nothing, yet its vacuum step lies 0.26 ± 0.05 V from that of the stack with no layer, for an unknown cause. So the zero of these shifts is unsure by about that much, and those from the blank were mostly more negative than the measured ones.", "threshold_shift_of_all_cells_V": {"mean": -0.69, "standard_error": 0.088, "cells": 128, "mean_from_the_stack_with_no_layer": -0.425}, "r2SCAN": {"vacuum_step_hafnia_less_silica_eV": -1.933, "slab_gap_eV": 3.578, "highest_filled_state_shares": {"O": 0.94, "Si": 0.03, "Hf": 0.02, "Ca": 0.01, "P": 0.0}, "lowest_empty_state_shares": {"O": 0.44, "Si": 0.0, "Hf": 0.54, "Ca": 0.01, "P": 0.01}, "threshold_shift_V": 0.965, "largest_force_left_eV_per_angstrom": 0.034, "dopants": {"Ca": {"effective_coordination_number": 4.53, "oxygen_bond_angstrom": 2.332, "share_of_its_oxygens_on_Si": 0.43, "share_of_its_oxygens_on_Hf": 0.48}, "P": {"effective_coordination_number": 3.94, "oxygen_bond_angstrom": 1.552, "share_of_its_oxygens_on_Si": 0.0, "share_of_its_oxygens_on_Hf": 0.62}}, "Si_O_Si_bridges": 45, "oxygens_on_one_Si": 6, "O_O_bonds": 0}, "structure_from_the_learned_potentials": {"cell_angstrom": [10.5, 10.5, 29.0], "elements": "O O O Si O O Si O O Si Si Si O O Si Si O Si O Si O Si Si Si O O Si O Si O O O Si Si O O Si O O Si O O Si O O O O O O O O O O Si O Si Si O O Si O O O O O O O O Si O O O O Hf Hf O O O O O O O O Hf Hf O O Hf O O O Hf O O O O Hf Hf O O O O Hf O Hf O O O Hf O Hf Hf O O O O O Hf Hf Hf O O O Hf Hf O O Hf O Hf O O O Hf O Hf O O O O Hf O Hf O O Ca O Ca O Ca O Ca O P O Ca O O O Ca P O O", "tags": "0110111100111100010000100000110111010111101111010000110011100111100010102121122122212112121111111122221112222122121112211221221112222211211222111111111111111111111", "positions_angstrom": [[9.99, 1.163, 5.323], [6.333, 1.799, 10.204], [4.516, 7.975, 11.022], [6.334, 0.602, 7.113], [10.401, 8.332, 9.284], [8.479, 5.51, 12.135], [0.729, 2.662, 11.889], [8.762, 9.829, 13.596], [8.33, 4.993, 7.816], [7.31, 4.896, 9.08], [10.461, 1.571, 9.159], [4.192, 8.843, 9.71], [7.849, 10.33, 11.071], [0.667, 2.472, 10.31], [10.016, 8.405, 7.704], [2.273, 7.023, 6.933], [2.165, 5.665, 6.035], [7.427, 6.607, 11.516], [5.89, 4.426, 8.399], [10.462, 2.546, 6.112], [2.137, 4.033, 8.104], [7.879, 7.685, 5.89], [5.62, 2.966, 13.048], [8.198, 4.75, 6.199], [9.816, 9.944, 7.203], [5.176, 10.099, 6.561], [4.969, 8.501, 6.783], [7.59, 0.715, 6.095], [8.348, 3.917, 11.781], [7.146, 6.274, 9.948], [8.616, 7.689, 7.327], [7.223, 3.24, 12.721], [3.426, 3.696, 11.292], [7.83, 9.378, 12.378], [2.608, 6.528, 8.458], [7.967, 3.895, 10.209], [9.007, 10.452, 5.878], [3.692, 2.269, 10.538], [3.289, 4.901, 10.278], [7.521, 0.765, 9.819], [0.922, 8.95, 11.57], [3.49, 7.952, 6.339], [5.138, 7.967, 12.538], [8.355, 7.929, 11.729], [8.894, 1.503, 9.497], [5.22, 1.463, 12.478], [8.546, 9.016, 5.126], [2.055, 3.56, 12.197], [6.987, 0.029, 8.478], [0.841, 7.789, 6.982], [8.214, 6.169, 5.356], [1.482, 3.083, 5.752], [4.121, 7.92, 13.725], [4.937, 1.282, 10.857], [6.249, 7.796, 6.045], [5.566, 3.624, 7.0], [2.062, 5.221, 9.252], [6.127, 6.633, 12.441], [0.765, 0.21, 9.395], [2.477, 4.132, 6.52], [10.492, 2.224, 7.695], [9.807, 3.401, 12.283], [4.654, 10.35, 10.186], [2.595, 8.96, 9.451], [6.258, 9.176, 12.758], [5.664, 2.043, 7.313], [4.088, 3.887, 6.372], [4.992, 8.235, 8.372], [1.087, 9.252, 10.004], [6.736, 4.058, 5.952], [0.737, 5.477, 10.08], [9.41, 3.754, 5.769], [3.543, 0.421, 21.86], [9.212, 0.098, 19.7], [2.13, 5.677, 22.345], [2.838, 9.245, 20.318], [10.127, 8.85, 19.821], [8.751, 2.179, 23.824], [8.753, 9.175, 23.826], [2.222, 5.825, 19.926], [1.015, 0.428, 22.06], [6.266, 3.929, 22.06], [0.693, 9.178, 23.872], [6.253, 5.654, 18.428], [10.047, 0.427, 23.452], [10.398, 3.789, 18.055], [7.626, 4.018, 18.172], [2.131, 9.177, 22.345], [5.393, 0.155, 18.848], [8.752, 5.679, 23.827], [2.307, 2.134, 20.053], [8.944, 3.83, 19.666], [7.602, 5.586, 20.256], [0.305, 6.347, 16.547], [4.755, 5.722, 19.846], [10.102, 1.973, 19.655], [3.454, 7.458, 19.676], [6.348, 2.054, 18.585], [8.794, 7.422, 21.867], [3.501, 9.175, 23.818], [8.795, 0.423, 21.869], [0.693, 2.178, 23.873], [1.118, 2.116, 18.269], [8.951, 2.316, 15.264], [0.998, 5.429, 18.217], [6.267, 0.43, 22.059], [3.542, 3.925, 21.862], [1.014, 3.927, 22.057], [4.795, 7.427, 23.447], [10.071, 5.755, 19.551], [7.383, 9.179, 22.352], [2.129, 2.179, 22.344], [5.715, 5.663, 16.52], [5.941, 2.178, 23.873], [7.58, 9.131, 20.227], [2.442, 3.91, 18.114], [7.643, 2.245, 20.195], [4.794, 0.427, 23.445], [10.047, 3.927, 23.451], [0.226, 2.691, 14.769], [4.827, 2.23, 20.1], [1.016, 7.427, 22.059], [6.268, 7.429, 22.062], [3.764, 3.924, 19.72], [4.795, 3.927, 23.446], [5.941, 5.677, 23.874], [2.568, 5.883, 15.725], [6.568, 9.122, 18.159], [4.925, 7.816, 18.399], [7.381, 2.179, 22.352], [3.5, 2.176, 23.815], [3.502, 5.679, 23.816], [0.694, 5.676, 23.871], [10.047, 7.427, 23.451], [1.324, 2.157, 16.252], [8.84, 7.373, 19.826], [3.544, 7.423, 21.86], [7.985, 0.208, 18.133], [7.613, 7.29, 18.225], [8.792, 3.926, 21.869], [7.382, 5.678, 22.354], [5.941, 9.18, 23.873], [3.7, 0.542, 19.8], [0.839, 7.081, 14.132], [0.752, 1.548, 13.101], [4.029, 4.055, 16.159], [2.709, 0.315, 17.969], [0.646, 9.51, 13.768], [2.025, 8.322, 18.091], [7.273, 3.755, 15.8], [4.707, 4.017, 12.21], [0.125, 6.759, 11.703], [6.428, 1.904, 16.678], [1.108, 6.059, 15.229], [5.393, 3.225, 14.587], [4.616, 7.613, 15.82], [0.578, 4.672, 14.721], [0.393, 0.023, 18.088], [5.115, 3.768, 18.229], [7.616, 0.374, 15.549], [1.633, 9.714, 17.497], [6.312, 9.157, 16.272], [1.506, 9.621, 16.001]]}, "structure_after_r2SCAN": {"cell_angstrom": [10.5, 10.5, 29.0], "elements": "O O O Si O O Si O O Si Si Si O O Si Si O Si O Si O Si Si Si O O Si O Si O O O Si Si O O Si O O Si O O Si O O O O O O O O O O Si O Si Si O O Si O O O O O O O O Si O O O O Hf Hf O O O O O O O O Hf Hf O O Hf O O O Hf O O O O Hf Hf O O O O Hf O Hf O O O Hf O Hf Hf O O O O O Hf Hf Hf O O O Hf Hf O O Hf O Hf O O O Hf O Hf O O O O Hf O Hf O O Ca O Ca O Ca O Ca O P O Ca O O O Ca P O O", "tags": "0110111100111100010000100000110111010111101111010000110011100111100010102121122122212112121111111122221112222122121112211221221112222211211222111111111111111111111", "positions_angstrom": [[9.99, 1.163, 5.323], [6.326, 1.798, 10.171], [4.54, 7.922, 10.965], [6.334, 0.602, 7.113], [10.387, 8.336, 9.282], [8.457, 5.466, 12.132], [0.72, 2.611, 11.832], [8.694, 9.791, 13.568], [8.33, 4.993, 7.816], [7.31, 4.896, 9.08], [10.464, 1.556, 9.14], [4.185, 8.819, 9.689], [7.798, 10.305, 11.062], [0.669, 2.497, 10.254], [10.016, 8.405, 7.704], [2.273, 7.023, 6.933], [2.165, 5.665, 6.035], [7.402, 6.567, 11.526], [5.89, 4.426, 8.399], [10.462, 2.546, 6.112], [2.137, 4.033, 8.104], [7.879, 7.685, 5.89], [5.563, 2.932, 12.936], [8.198, 4.75, 6.199], [9.816, 9.944, 7.203], [5.176, 10.099, 6.561], [4.969, 8.501, 6.783], [7.59, 0.715, 6.095], [8.322, 3.881, 11.758], [7.136, 6.26, 9.954], [8.616, 7.689, 7.327], [7.184, 3.205, 12.692], [3.397, 3.659, 11.208], [7.773, 9.336, 12.347], [2.608, 6.528, 8.458], [7.964, 3.871, 10.187], [9.007, 10.452, 5.878], [3.668, 2.253, 10.418], [3.212, 4.916, 10.278], [7.515, 0.756, 9.815], [0.92, 8.926, 11.536], [3.49, 7.952, 6.339], [5.1, 7.91, 12.496], [8.319, 7.896, 11.717], [8.91, 1.463, 9.522], [5.155, 1.431, 12.394], [8.546, 9.016, 5.126], [2.07, 3.462, 12.173], [6.987, 0.029, 8.478], [0.841, 7.789, 6.982], [8.214, 6.169, 5.356], [1.482, 3.083, 5.752], [3.997, 7.856, 13.599], [4.909, 1.27, 10.769], [6.249, 7.796, 6.045], [5.566, 3.624, 7.0], [2.017, 5.226, 9.225], [6.106, 6.587, 12.455], [0.792, 0.21, 9.382], [2.477, 4.132, 6.52], [10.492, 2.224, 7.695], [9.779, 3.334, 12.256], [4.644, 10.325, 10.143], [2.591, 8.936, 9.435], [6.207, 9.125, 12.742], [5.664, 2.043, 7.313], [4.088, 3.887, 6.372], [4.992, 8.235, 8.372], [1.092, 9.246, 9.98], [6.736, 4.058, 5.952], [0.664, 5.463, 10.003], [9.41, 3.754, 5.769], [3.212, 0.226, 21.627], [8.896, -0.094, 19.48], [1.799, 5.482, 22.112], [2.526, 9.059, 20.099], [9.816, 8.663, 19.61], [8.42, 1.984, 23.591], [8.422, 8.98, 23.592], [1.895, 5.612, 19.714], [0.684, 0.233, 21.826], [5.935, 3.734, 21.827], [0.362, 8.983, 23.638], [5.932, 5.495, 18.231], [9.716, 0.232, 23.219], [10.086, 3.601, 17.833], [7.322, 3.865, 17.959], [1.8, 8.982, 22.112], [5.099, -0.018, 18.643], [8.421, 5.484, 23.594], [1.986, 1.933, 19.824], [8.632, 3.647, 19.432], [7.274, 5.411, 20.034], [-0.022, 6.222, 16.365], [4.412, 5.536, 19.621], [9.776, 1.776, 19.41], [3.115, 7.271, 19.451], [6.021, 1.881, 18.366], [8.464, 7.227, 21.634], [3.17, 8.98, 23.585], [8.464, 0.228, 21.635], [0.362, 1.983, 23.639], [0.804, 1.922, 18.045], [8.705, 2.182, 15.099], [0.689, 5.232, 17.996], [5.936, 0.235, 21.826], [3.211, 3.73, 21.628], [0.683, 3.732, 21.824], [4.464, 7.232, 23.213], [9.752, 5.56, 19.325], [7.052, 8.984, 22.119], [1.798, 1.984, 22.111], [5.394, 5.536, 16.343], [5.61, 1.983, 23.64], [7.267, 8.941, 20.001], [2.124, 3.714, 17.881], [7.326, 2.052, 19.961], [4.463, 0.232, 23.212], [9.716, 3.732, 23.218], [-0.038, 2.572, 14.588], [4.5, 2.053, 19.882], [0.685, 7.232, 21.825], [5.937, 7.234, 21.828], [3.434, 3.738, 19.487], [4.464, 3.732, 23.212], [5.61, 5.482, 23.64], [2.297, 5.819, 15.669], [6.268, 8.941, 17.95], [4.626, 7.654, 18.229], [7.05, 1.984, 22.118], [3.169, 1.981, 23.582], [3.171, 5.484, 23.583], [0.364, 5.481, 23.638], [9.716, 7.232, 23.218], [1.033, 1.941, 16.047], [8.536, 7.183, 19.597], [3.213, 7.228, 21.627], [7.706, -0.004, 17.898], [7.309, 7.108, 18.004], [8.461, 3.731, 21.635], [7.051, 5.483, 22.12], [5.61, 8.985, 23.64], [3.398, 0.353, 19.584], [0.642, 6.957, 13.983], [0.671, 1.439, 12.979], [3.76, 3.934, 15.948], [2.431, 0.101, 17.767], [0.548, 9.489, 13.664], [1.719, 8.111, 17.911], [7.055, 3.625, 15.65], [4.73, 3.99, 12.043], [0.075, 6.76, 11.609], [6.165, 1.746, 16.47], [0.859, 5.954, 15.096], [5.219, 3.193, 14.446], [4.29, 7.491, 15.69], [0.414, 4.537, 14.607], [0.106, -0.187, 17.852], [4.803, 3.592, 18.013], [7.377, 0.204, 15.391], [1.36, 9.507, 17.307], [6.016, 8.999, 16.078], [1.31, 9.387, 15.815]]}, "run_times": ["melt and quench of 2 cells with the learned potential PET-MAD, 64 runs (163 atoms): 2,156 to 5,299 s each on 4 vCPUs (AMD EPYC, Intel Xeon).", "r²SCAN relaxation, 128 runs (163 atoms): 114 to 1,486 s each on 16 vCPUs (AMD EPYC, Intel Xeon).", "HSE06 single point, 4 runs (163 atoms): 415 to 686 s each on 16 vCPUs (AMD EPYC, Intel Xeon)."]}